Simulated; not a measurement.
{"formula": "InAs", "crystal": "InAs", "space_group": "F-43m", "property": "how much a point defect lowers the lattice thermal conductivity", "of": {"defect": "Cu between the atoms", "charge": 1, "unpaired_electrons": 0, "masses_amu": {"Cu": 63.5}, "1e20_per_cm3_as_percent_of_the_atoms": 0.29}, "series": ["Defects between the atoms in InAs, at a charge of +1, as scatterers of heat", "Cu between the atoms in InAs, at each charge, as a scatterer of heat", "Cu between the atoms in different crystals, at a charge of +1, as a scatterer of heat"], "method": {"programs": "VASP 6.6.1 for the forces, phono3py 4.13 for three-phonon scattering and the Boltzmann equation, FourPhonon 1.3 for four-phonon scattering, and our own scripts for the sum over the three lowest branches, isotope scattering (by Tamura's formula), relaxations, force constants and T-matrix", "steps": ["The defect's spin and starting structure were taken from a separate search of ours in VASP, among several structures. By that search's energies in r²SCAN+rVV10, set against HSE06's band edges, this is its stable charge for Fermi levels from 0 to 0.42 eV above the valence-band top, in a gap of 0.43 eV.", "It was relaxed in r²SCAN in supercells of 64 and 216 sites, and from r²SCAN's structure in HSE06 and in PBEsol in 64, each at that method's own lattice constants, in a uniform background charge. Since one k-point can distort a defect in the small supercell, r²SCAN relaxed it there with 4 symmetric ones, and the force that one alone then leaves was taken out of the other two methods' relaxations. Its distances and stretching constants are given for the large supercell in r²SCAN, and for the small one in the other two.", "In each of those, force constants were calculated for the guest and its first neighbours, and for any far-moved or spin-bearing atoms and their neighbours, by moves of ±0.02 Å, with symmetry used for equivalent atoms. In r²SCAN's small supercell that was done for the nearest 15 atoms, out to about the second neighbours, and every method takes the outer ones' part from there. HSE06 and PBEsol take the change from the small supercell to the large one from r²SCAN. Further out, to about 12 Å, the change in the force constants comes from the defect's strain and the pure crystal's third-order constants.", "Each phonon's rate of scattering is the T-matrix's, which holds to all orders for one defect in an endless crystal (after Mingo and others, 2010). It's averaged over the defect's orientations, multiplied by the concentration, and added to the phonon's other rates. A rate that is given for a frequency is a weighted mean over the phonons within about 12% of it, each scaled to it as the fourth power (or within about 20% and as the square, for the pure crystal's). So near a sharp resonance it can be far from the rate at that very frequency. Mass and bonds interfere, so their separate parts don't add up to the whole. A resonance here is a frequency at which one scattering channel's phase shift rises through an odd multiple of π/2, where that channel scatters as strongly as it can. It may be sharp or very broad, and is counted only if the shift goes on by at least 0.1π before it falls back. The shifts are found with the crystal's spectrum smoothed over about 0.2% of its highest frequency, so a resonance that needs a sharper feature of that spectrum, such as a flat band's edge, isn't counted. In 200 tests on coarser grids of frequencies and wavevectors, 96% gave the same result within 3%. In the others the lowest resonance moved by up to 60%, or was found on only one grid.", "The pure crystal was relaxed in each method, at 0 K and with no thermal expansion. HSE06's was relaxed in r²SCAN with the hybrid's change in the forces and stress added, as found in a supercell of 64 atoms.", "Its harmonic force constants come from moving each atom by ±0.02 Å, in r²SCAN in a supercell of 216 atoms. HSE06's and PBEsol's are those, plus the method's own difference from r²SCAN in 64 atoms. Each supercell has one k-point, away from Γ, and a cutoff of 420 eV. The host's In has its d shell in the PAW core. The dipoles' long-range part has VASP's Born charges in PBEsol, and the electronic permittivity in HSE06 from our DFT code. It's multiplied by 1.01 in HSE06 and 0.86 in PBEsol, as fitted to their distant force constants.", "Its third- and fourth-order constants were fitted to the forces in small, randomly shaken supercells, in r²SCAN and in PBEsol. HSE06 has no fit of its own. It takes r²SCAN's, with the third order multiplied by 1.03, the ratio of the two methods' cubic forces in one shaken supercell.", "The conductivity is the lattice's alone, with three-phonon, four-phonon and natural isotope scattering, and is a mean over directions unless one is named. Relaxation times were summed over a mesh of 29,791 wavevectors, except in the three lowest branches, which our own script summed over 6,000 distinct ones that crowd towards Γ. There the three- and four-phonon rates are interpolated, with the three-phonon ones near Γ calculated on meshes two and four times as fine. For longer waves than were calculated, both are taken to fall as the square of the frequency. What the full solution of the Boltzmann equation adds to the relaxation times' result was taken from a mesh of 9,261 wavevectors, and the tunnelling between branches was added."], "known_error": "This method missed our pass mark against measurements at 300 K. For 11 impurities that give few free carriers, r²SCAN's added thermal resistivity is typically off by a factor of 1.6, either way, where the mark was 1.5. The worst three are off by 2.5 to 3, and the conductivity itself typically by 22%. Of 21 pairs of their samples that differ clearly, 15 are in the right order. A twelfth impurity gave no result. No interstitial is in that check. It's much worse for dopants that give free carriers. For five in Si, 3C-SiC and GaN, the measured added resistivity is typically four times r²SCAN's, and can be far more, probably because the carriers' own scattering is left out. So these values aren't those of a crystal with that many free carriers. The change in the force constants is cut off beyond the nearest atoms, in every method alike. Against r²SCAN's own forces for a frozen sound wave, on ten dopants, that put the bonds' part of the scattering off by about 10% in the middle of the acoustic band, and by a typical factor of 1.5 (2.7 at worst) at the lowest frequencies tested, either way. Against published calculations of 12 defects, r²SCAN's added resistivity is within 40% for nine. For three shallow dopants it's about two to four times smaller than theirs, which we haven't explained."}, "results": {"r²SCAN": {"mean_conductivity_at_300_K_without_free_carriers_W_per_m_K": {"pure": 25.3, "1e17 per cm³": 25.3, "1e18 per cm³": 25.1, "1e19 per cm³": 23.2, "1e20 per cm³": 16.5, "1e21 per cm³": 8.78}, "defects_per_cm3_that_lower_it_by": {"a tenth": 1.3e+19, "half": 2.9e+20}, "with_1e20_defects_per_cm3": {"fall_at_300_K_percent": 35, "added_thermal_resistivity_at_300_K_m_K_per_kW": 21, "conductivity_at_300_K_with_part_of_the_scattering_W_per_m_K": {"the change of the bonds alone, as if the guest had no mass": 18.6}, "other_conductivities_W_per_m_K": {"at 200 K": {"pure": 42.9, "with_defects": 24.0}, "at 400 K": {"pure": 17.5, "with_defects": 12.6}, "at 600 K": {"pure": 10.3, "with_defects": 8.31}, "with boundaries that limit free paths to 20 nm, at 300 K": {"pure": 3.37, "with_defects": 2.75}, "with boundaries that limit free paths to 100 nm, at 300 K": {"pure": 7.73, "with_defects": 5.41}, "with boundaries that limit free paths to 1000 nm, at 300 K": {"pure": 16.4, "with_defects": 10.1}}, "below_which_half_of_the_heat_is_carried_by_relaxation_times_at_300_K": {"frequency_THz": {"pure": 1.1}, "free_path_nm": {"pure": 420}}, "mean_scattering_rates_of_phonons_at_300_K_per_ns": {"0.5 THz": {"by_the_defects": 0.054, "by_their_bonds_alone": 0.028, "in_the_pure_crystal": 2.8}, "1 THz": {"by_the_defects": 3.3, "by_their_bonds_alone": 1.7, "in_the_pure_crystal": 5.0}, "1.5 THz": {"by_the_defects": 43, "by_their_bonds_alone": 34, "in_the_pure_crystal": 29}, "2 THz": {"by_the_defects": 45, "by_their_bonds_alone": 34, "in_the_pure_crystal": 100}}}, "lowest_resonance": {"frequency_THz": 1.3}, "the_guest's_neighbours": [{"to": "3 As", "distance_Å": 2.49, "stretching_constant_eV_per_Å2": 2.2}, {"to": "3 In", "distance_Å": 2.78, "stretching_constant_eV_per_Å2": 1.7}], "principal_stiffnesses_against_moving_that_atom_alone_eV_per_Å2": {"Cu": [0.9, 3.5, 3.5]}}, "HSE06": {"mean_conductivity_at_300_K_without_free_carriers_W_per_m_K": {"pure": 28.4, "1e17 per cm³": 28.4, "1e18 per cm³": 28.0, "1e19 per cm³": 26.0, "1e20 per cm³": 17.9, "1e21 per cm³": 8.17}, "defects_per_cm3_that_lower_it_by": {"a tenth": 1.2e+19, "half": 2.2e+20}, "with_1e20_defects_per_cm3": {"fall_at_300_K_percent": 37, "added_thermal_resistivity_at_300_K_m_K_per_kW": 21, "conductivity_at_300_K_with_part_of_the_scattering_W_per_m_K": {"the change of the bonds alone, as if the guest had no mass": 14.8}, "other_conductivities_W_per_m_K": {"at 200 K": {"pure": 47.7, "with_defects": 25.3}, "at 400 K": {"pure": 19.9, "with_defects": 13.9}, "at 600 K": {"pure": 11.9, "with_defects": 9.3}, "with boundaries that limit free paths to 20 nm, at 300 K": {"pure": 3.5, "with_defects": 2.92}, "with boundaries that limit free paths to 100 nm, at 300 K": {"pure": 8.21, "with_defects": 5.95}, "with boundaries that limit free paths to 1000 nm, at 300 K": {"pure": 18.0, "with_defects": 11.3}}, "below_which_half_of_the_heat_is_carried_by_relaxation_times_at_300_K": {"frequency_THz": {"pure": 1.1}, "free_path_nm": {"pure": 470}}, "mean_scattering_rates_of_phonons_at_300_K_per_ns": {"0.5 THz": {"by_the_defects": 3.7, "by_their_bonds_alone": 0.058, "in_the_pure_crystal": 2.5}, "1 THz": {"by_the_defects": 2.3, "by_their_bonds_alone": 27, "in_the_pure_crystal": 4.1}, "1.5 THz": {"by_the_defects": 37, "by_their_bonds_alone": 33, "in_the_pure_crystal": 23}, "2 THz": {"by_the_defects": 37, "by_their_bonds_alone": 39, "in_the_pure_crystal": 88}}}, "lowest_resonance": {"frequency_THz": 0.55}, "the_guest's_neighbours": [{"to": "3 As", "distance_Å": 2.51, "stretching_constant_eV_per_Å2": 2.0}, {"to": "3 In", "distance_Å": 2.83, "stretching_constant_eV_per_Å2": 1.6}, {"to": "1 As", "distance_Å": 3.3, "stretching_constant_eV_per_Å2": -0.2}], "principal_stiffnesses_against_moving_that_atom_alone_eV_per_Å2": {"Cu": [0.4, 3.3, 3.3]}}, "PBEsol": {"mean_conductivity_at_300_K_without_free_carriers_W_per_m_K": {"pure": 21.6, "1e17 per cm³": 21.5, "1e18 per cm³": 21.3, "1e19 per cm³": 19.6, "1e20 per cm³": 13.9, "1e21 per cm³": 7.6}, "defects_per_cm3_that_lower_it_by": {"a tenth": 1.2e+19, "half": 2.9e+20}, "with_1e20_defects_per_cm3": {"fall_at_300_K_percent": 35, "added_thermal_resistivity_at_300_K_m_K_per_kW": 25, "conductivity_at_300_K_with_part_of_the_scattering_W_per_m_K": {"the change of the bonds alone, as if the guest had no mass": 15.4}, "other_conductivities_W_per_m_K": {"at 200 K": {"pure": 37.1, "with_defects": 20.5}, "at 400 K": {"pure": 14.6, "with_defects": 10.4}, "at 600 K": {"pure": 8.51, "with_defects": 6.83}, "with boundaries that limit free paths to 20 nm, at 300 K": {"pure": 3.21, "with_defects": 2.57}, "with boundaries that limit free paths to 100 nm, at 300 K": {"pure": 7.06, "with_defects": 4.8}, "with boundaries that limit free paths to 1000 nm, at 300 K": {"pure": 14.2, "with_defects": 8.6}}, "below_which_half_of_the_heat_is_carried_by_relaxation_times_at_300_K": {"frequency_THz": {"pure": 1.0}, "free_path_nm": {"pure": 360}}, "mean_scattering_rates_of_phonons_at_300_K_per_ns": {"0.5 THz": {"by_the_defects": 0.073, "by_their_bonds_alone": 0.04, "in_the_pure_crystal": 3.2}, "1 THz": {"by_the_defects": 7.9, "by_their_bonds_alone": 4.4, "in_the_pure_crystal": 7.5}, "1.5 THz": {"by_the_defects": 47, "by_their_bonds_alone": 44, "in_the_pure_crystal": 40}, "2 THz": {"by_the_defects": 45, "by_their_bonds_alone": 41, "in_the_pure_crystal": 110}}}, "lowest_resonance": {"frequency_THz": 1.1}, "the_guest's_neighbours": [{"to": "3 As", "distance_Å": 2.48, "stretching_constant_eV_per_Å2": 2.2}, {"to": "3 In", "distance_Å": 2.78, "stretching_constant_eV_per_Å2": 1.7}], "principal_stiffnesses_against_moving_that_atom_alone_eV_per_Å2": {"Cu": [0.8, 3.7, 3.7]}}}, "agreement": "At 300 K, 1e20 of these defects per cm³ lower the mean conductivity by 35% in r²SCAN, 37% in HSE06 and 35% in PBEsol. So the methods roughly agree on the added resistivity, whose largest value is 1.23 times the smallest. The lowest resonance is at 1.3 THz in r²SCAN, 0.55 THz in HSE06 and 1.1 THz in PBEsol.", "structure": {"host": {"cell_in_Å": {"r²SCAN": {"a": 6.131}, "HSE06": {"a": 6.109}, "PBEsol": {"a": 6.123}}, "sites_in_r²SCAN": [["In", "4a", 0.0, 0.0, 0.0], ["As", "4c", 0.25, 0.25, 0.25]], "starting_structure": "a measured one from the Crystallography Open Database"}, "the_guest's_place_in_r²SCAN_as_fractions_of_the_cell": [0.584, 0.916, 0.917], "nearby_atoms_in_r²SCAN_in_Å_from_the_guest_with_x_along_a_and_y_in_the_plane_of_a_and_b": [["Cu", 0.0, 0.0, 0.0], ["As", 1.0, -1.0, 2.04], ["As", -2.04, -1.0, -1.01], ["As", 1.0, 2.05, -1.0], ["In", -0.53, -2.68, 0.53], ["In", 2.68, 0.53, 0.53], ["In", -0.53, 0.53, -2.68], ["As", -2.05, 2.06, 2.05], ["In", -0.53, 0.54, 3.61], ["In", -3.61, 0.54, 0.53], ["In", -0.53, 3.61, 0.53], ["As", 1.03, -4.11, -1.03], ["As", 4.11, -1.03, -1.03], ["As", 1.03, -1.03, -4.12], ["In", 2.55, -2.55, -2.55]]}, "notes": {"on all the methods": ["These values are for this defect alone, spread at random, with no clusters or precipitates. The higher concentrations may be far more than the crystal can dissolve.", "A charged defect comes with free carriers or with other defects that balance its charge, and their own scattering is left out, as is any heat that carriers conduct. For a shallow dopant, the free carriers can scatter more than the dopant does.", "The charge's pull on the ions is included only within the supercell. In 16 tests in r²SCAN, carrying it on to 11 Å by Coulomb's law typically raised the added resistivity by about 10% (from −4 to +21%), so it's probably a little low here, unless other charges screen that pull. The rates at the lowest frequencies typically rose by half, and at most nearly threefold, while some others fell. In 56 more tests it moved the lowest resonance by over 10% in about a tenth, and at most by a factor of two.", "Spin–orbit coupling is left out.", "In r²SCAN, the added resistivity at 1e20 per cm³ changes by 1.8% without the finest mesh of wavevectors, by relaxation times, and by 2.4% if the second neighbours' own force constants come from the strain alone.", "The pure crystal's band gap closes, or nearly so, at Γ in r²SCAN and PBEsol. The supercells' k-points avoid Γ, and have a gap.", "The pure crystal's own force constants and scattering rates were calculated once beforehand, in 125 core-hours, which the runs below leave out.", "VASP prints its BRMIX warning once in a charged cell's first, rough run, since that starts from neutral atoms' density. That one is harmless."], "on HSE06": ["The guest is held so loosely that it would move by 0.51 Å (root mean square) along its softest direction at 300 K, against 0.11 Å in the pure crystal. Harmonic force constants describe that poorly, so these values are rough.", "Left free, it lost some of the symmetry of r²SCAN's structure in the small supercell, but gained under 1 meV by that. The single k-point lacks that symmetry too and is the likely cause, so it was relaxed again with the symmetry held, and that is the structure used."]}, "run_times": ["r²SCAN relaxation in VASP, 9 runs (65 to 217 atoms): 549 to 4,065 s each on 32 vCPUs (AMD EPYC, Intel Xeon).", "r²SCAN relaxation in VASP (65 atoms): 231 s on 16 vCPUs (AMD EPYC).", "r²SCAN force constants in VASP (65 atoms): 1,980 s on 16 vCPUs (Intel Xeon).", "the change in the force constants, and the supercell's stability, 4 runs: 1 to 3 s each on 4 vCPUs (AMD EPYC, Intel Xeon).", "r²SCAN force constants in VASP, 3 runs (217 atoms): 1,667 to 1,956 s each on 32 vCPUs (AMD EPYC).", "the T-matrix, and the Boltzmann equation in phono3py, 3 runs: 296 to 412 s each on 16 vCPUs (AMD EPYC, Intel Xeon).", "the scattering's phase shifts, for any resonances, 3 runs: 62 to 104 s each on 16 vCPUs (AMD EPYC, Intel Xeon).", "HSE06 relaxation in VASP, 3 runs (65 atoms): 433 to 1,573 s each on 16 vCPUs (AMD EPYC).", "HSE06 force constants in VASP (65 atoms): 2,410 s on 16 vCPUs (Intel Xeon).", "PBEsol relaxation in VASP (65 atoms): 148 s on 16 vCPUs (AMD EPYC).", "PBEsol force constants in VASP (65 atoms): 378 s on 16 vCPUs (AMD EPYC)."]}